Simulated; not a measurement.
{"formula": "Sr4As2O", "space_group": "I4/mmm", "property": "surface energy and band edges", "of": {"face": "(1 0 3)", "termination": "half a plane of Sr, with As at 1.43 Å beneath it as cut"}, "method": {"name": "r²SCAN+rVV10 on a slab, with HSE06 for the band edges that are marked so", "program": "dft", "known_error": "In our tests on ten faces, ionisation energies were on average 0.4 eV off in HSE06 and 0.8 in r²SCAN, and up to 1.1 and 1.7 too low (MgO), and seven faces' affinities 0.3 and 0.4 eV off on average, and up to 0.9 and 1.2; the surface energy is untested."}, "notes": ["The band edges are the crystal's own, and leave out the face's states in the gap.", "The cut leaves half of one plane on each side, and a face that ends in a whole plane can have very different values.", "The cut breaks 15.2 Sr–As (3.28 to 3.47 Å) and 5.7 Sr–O (2.41 to 2.82 Å) bonds per nm², for the two new faces together.", "The slab is bare and stoichiometric. A learned potential (PET-OMat) chose its cut and starting positions, from which r²SCAN+rVV10 relaxed it, with its middle held. A reconstruction may have been missed.", "The remaining notes are on the crystal's structure and ground state.", "The gap in r²SCAN+rVV10 is typically 20 to 30% too narrow, by our tests."], "caution": "Some of these results are doubtful; see the notes after them.", "values": {"surface_energy_J_per_m2": 0.87, "ionisation_energy_eV": 2.12, "electron_affinity_eV": 0.61, "ionisation_energy_hse06_eV": 2.19, "electron_affinity_hse06_eV": 0.36, "gap_at_face_eV": 0.78, "empty_surface_states_below_conduction_bottom_eV": 0.74, "tensile_surface_stress_averaged_over_directions_N_per_m": 0.1, "outer_atoms_move_out_from_slab_middle_A": {"Sr": {"least": -0.61, "greatest": -0.11}}}, "structure": {"cell": {"a": 4.827, "c": 16.284}, "sites": [["Sr", "4c", 0, 0.5, 0], ["Sr", "4e", 0, 0, 0.1731], ["As", "4e", 0, 0, 0.364], ["O", "2a", 0, 0, 0]], "relaxed_in": "r²SCAN+rVV10", "starting_structure": "a calculated one from the Materials Project", "slab": {"atoms": 84, "thickness_A": 21.6, "surface_cell": {"a": 9.65, "b": 11.16, "gamma": 102.5}}}, "ground_state": {"method": "r²SCAN+rVV10", "program": "dft", "energy_above_hull_meV_per_atom": 0, "magnetic_order": "none"}, "notes_on_the_results": {"notes": ["The lowest of the face's empty states lies only 1.35 eV under the vacuum level, and so may reach well outside the face.", "Another cut of this face gives 0.88 J/m²."]}, "run_times": {"this_property": ["The learned potential PET-OMat, first guess at the structure, which DFT may not use (7 atoms): 12 s on 4 vCPUs (Intel Xeon).", "The learned potential PET-OMat, screening and relaxations of candidate slabs, 3 runs (at most 128 atoms): from 34 s (1 face) to 3.5 min (14 faces) on 16 vCPUs (Intel Xeon), summing to 5.0 min.", "r²SCAN+rVV10 relaxation in a fixed cell (14 atoms, 16 k-points, cell with vacuum, 5 steps): 30 s on 4 vCPUs (Intel Xeon).", "r²SCAN+rVV10 relaxation in a fixed cell, 9 runs (cell with vacuum): from 12 s (21 atoms, 16 k-points, 4 steps) to 1.7 min (84 atoms, 6 k-points, 7 steps) on 16 vCPUs (AMD EPYC), summing to 7.8 min.", "r²SCAN+rVV10 single point, 7 runs: from 8 s (7 atoms, 75 k-points) to 44 s (21 atoms, 9 k-points, cell with vacuum) on 4 vCPUs, summing to 2.4 min.", "r²SCAN+rVV10 single point, 13 runs: from 12 s (42 atoms, 3 k-points, cell with vacuum) to 84 s (84 atoms, 9 k-points, cell with vacuum) on 16 vCPUs (AMD EPYC), summing to 9.2 min.", "r²SCAN+rVV10 single point with band energies, 5 runs (cell with vacuum): from 17 s (21 atoms, 25 k-points, bands at 17 k-points) to 3.1 min (84 atoms, 9 k-points, bands at 14 k-points) on 16 vCPUs (AMD EPYC), summing to 10 min.", "r²SCAN+rVV10 single point with band energies (7 atoms, 75 k-points, bands at 1 k-point): 8 s on 4 vCPUs (Intel Xeon).", "HSE06 single point with band energies (7 atoms, 75 k-points, bands at 1 k-point): 15 s on 16 vCPUs (AMD EPYC).", "HSE06 single point, 3 runs (cell with vacuum): from 40 s (14 atoms, 9 k-points) to 34 min (42 atoms, 3 k-points) on 16 vCPUs (AMD EPYC), summing to 43 min.", "HSE06 single point, 2 runs (56 atoms, 4 k-points, cell with vacuum): 1.8 to 2.1 h each on 32 vCPUs (AMD EPYC).", "Together these used 147 vCPU-hours.", "These runs were for 5 cuts of its faces together."]}}